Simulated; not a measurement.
{"formula": "FeCl6", "space_group": "P-1", "property": "electric field gradients and quadrupole couplings", "method": {"name": "r²SCAN+U+rVV10 (U = 2.5 eV on Fe)", "program": "dft", "known_error": "In our tests on 74 crystals, none a known magnet or with a U, 83 quadrupole couplings lay typically 10% from the measured ones, but small ones can be far off, and in four salts with nearly degenerate d orbitals Fe's Mössbauer splittings were mostly 1.6 to 3 times too large."}, "notes": ["The gradients are for atoms at rest. Vzz is the tensor's principal value of largest size. A coupling is the size of eQVzz/h, for the isotope's tabulated quadrupole moment Q (Stone, IAEA, INDC(NDS)-0833, 2021). A site's number counts its element's sites in the structure's order.", "The gradients are those of the magnetic state, whose order, uneven filling of the orbitals or slight distortion can give a site a gradient or an asymmetry that the structure's symmetry forbids. Where it makes a site's atoms differ, the largest is given. An NQR line leaves out the hyperfine field of that order, which would split it.", "The remaining notes are on the crystal's structure and ground state.", "DFT overbinds the Cl₃⁻ ion. In our test of the free ion, Cl⁻ and Cl₂ bind by 1.07 eV in CCSD(T), but by 1.50 in r²SCAN and 1.29 in HSE06. So a crystal that holds it can seem more stable than it is, by about that difference for each ion. In our tests on three salts of Br₃⁻ and I₃⁻, which are measured from the solid halogens, r²SCAN and HSE06 differed by under 0.1 eV, against 0.6 to 0.7 for those of F₃⁻.", "A non-collinear magnetic order, of which none was calculated, may be lower.", "In our tests on five chlorides and bromides, the gap in r²SCAN with a U was up to 1.5 eV too narrow.", "r²SCAN+U+rVV10 can choose the wrong magnetic order, or give one to a crystal that really has none."], "caution": "The crystal's structure or ground state is in some doubt; see the notes after the results.", "values": {"sites": {"Fe": {"Vzz_1e21_V_per_m2": -3.51, "asymmetry": 0.56}, "Cl1": {"Vzz_1e21_V_per_m2": 46.7, "asymmetry": 0.39, "Vzz_axis": "towards a neighbouring Cl", "isotope": "35Cl", "quadrupole_coupling_size_MHz": 92.2, "highest_NQR_line_MHz": 47.3}, "Cl2": {"Vzz_1e21_V_per_m2": 18.6, "asymmetry": 0.79, "Vzz_axis": "at 49° to its shortest bond (to Fe)", "isotope": "35Cl", "quadrupole_coupling_size_MHz": 36.8, "highest_NQR_line_MHz": 20.2}, "Cl3": {"Vzz_1e21_V_per_m2": -11.9, "asymmetry": 0.39, "Vzz_axis": "at 89° to its shortest bond (to Fe)", "isotope": "35Cl", "quadrupole_coupling_size_MHz": 23.5, "highest_NQR_line_MHz": 12.1}}}, "structure": {"cell": {"a": 3.516, "b": 6.52, "c": 7.922, "alpha": 87.21, "beta": 77.89, "gamma": 75.05}, "sites": [["Fe", "1a", 0, 0, 0], ["Cl", "2i", 0.0709, 0.3763, 0.5858], ["Cl", "2i", 0.1446, 0.0026, 0.698], ["Cl", "2i", 0.3684, 0.2628, 0.0104]], "relaxed_in": "r²SCAN+U+rVV10 (U = 2.5 eV on Fe)", "starting_structure": "a calculated one, made by putting other elements into a structure from the Materials Project or the Crystallography Open Database and relaxing it with the learned potential PET-OMat"}, "ground_state": {"method": "r²SCAN+U+rVV10", "program": "dft", "energy_above_hull_meV_per_atom": 91, "magnetic_order": "antiferromagnetic"}, "notes_on_the_results": {"notes": ["By Löwdin's projections, Cl1's p orbital along the axis of Vzz holds 1.14 electrons, and the two across it 1.89 each on average; Cl2's p orbital along the axis of Vzz holds 1.56 electrons, and the two across it 1.88 each on average; Cl3's p orbital along the axis of Vzz holds 1.94 electrons, and the two across it 1.78 each on average. These counts move charge from anions to cations, so they compare only between sites with like neighbours, and to about 0.03 electron. In our tests such counts followed large changes of a gradient, but not always those of about 10%.", "The remaining notes are on the crystal's structure and ground state.", "The crystal's relaxation began in space group C2/c with 14 atoms in the primitive cell, and didn't keep that symmetry.", "The electrons with a U may settle in several states, and this is the lowest that a search found in this cell."]}, "run_times": {"this_property": ["r²SCAN+U+rVV10 single point with electric field gradients (28 atoms, 72 k-points, spin-polarised): 4.1 min on 16 vCPUs (Intel Xeon).", "r²SCAN+U+rVV10 single point (28 atoms, 72 k-points, spin-polarised): 1.8 min on 16 vCPUs (Intel Xeon).", "Together these used 94 vCPU-minutes."]}}